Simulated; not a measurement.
{"material": "LaRh₂ on Si(001)", "family": "metallic compounds on silicon and germanium", "design": {"semiconductor": "Si", "face": "(001)", "contact": "LaRh2"}, "name": "LaRh₂ on Si(001)", "semiconductor": "Si", "semiconductor_face": "(001)", "contact": "LaRh2", "contact_structure": "relaxed from COD 1539384", "contact_space_group": "Fd-3m", "spin": "none, so any magnetic order is left out", "terminating_element": null, "segregated_element": null, "method": "Periodic cells of alternating semiconductor and contact, each with two interfaces and its own orientation of the contact, which takes the strain. The learned potential PET-MAD chose each cell's endings and arrangement. Our DFT code then relaxed all but the semiconductor's middle in r²SCAN (PAW, 480 eV). A barrier joins r²SCAN's Fermi level to the bulk's HSE06 band edges through the electrostatic potential in that middle, with spin–orbit coupling in the valence edge. It and the interface energy are means of the cell's two interfaces. The interface energy is against the bulk semiconductor and the strained contact, whose strain energy is the learned potential's, at the chemical potentials given, which are in the middle of any range that is left free, and against the pure element for any added atoms. That with no reservoir has each cell at the potentials that favour it least, of those that the two crystals allow. A relaxation has settled once its forces are under 0.12 eV/Å and the next step promises under 0.03 eV, or once they are under 0.35 eV/Å and two steps have gained under 0.03 eV.", "check_against_measurements": {"summary": "This method failed its comparison with measurements on such contacts. Against published barriers of 12 compound contacts on Si and Ge, half of them sputtered nitrides and most with one reading, it was 0.30 eV off (root mean square). The difference between two contacts was 0.36 eV off, which is worse than the 0.26 eV of predicting none, and had the right sign in only 7 of 18 pairs that differ by 0.2 eV or more. Three of the nitrides, including the worst miss, had an amorphous layer at the interface, which the calculation lacks, but it fails without them too. SiGe and interface energies are unchecked. So these values are this method's, and aren't known to be a real contact's.", "properties": {}}, "notes": ["every interface is clean and at 0 K; the search lets the outer 3 to 4 Å of each crystal mix, which for a reactive metal can take up most or all of the contact, as that may be only 11 Å thick", "the search is short and can miss the lowest arrangement, and the barriers have no image lowering or band bending", "the k-mesh is shifted to leave out the zone's centre, so states at a band's very edge aren't sampled; a negative barrier means that the Fermi level lies in the band, and its size is rough", "VASP supplied the band edges' small steps from the k-mesh to the true extrema, and the spin–orbit shift"], "caution": "Some of these results are doubtful; see the notes after them.", "electron_barrier_eV": 0.52, "hole_barrier_eV": 0.6, "hse06_band_gap_eV": 1.12, "interface_energy_J_per_m2": -0.96, "interface_energy_with_no_reservoir_J_per_m2": -0.81, "values_are": "means over the cells", "cells_without_a_result": 0, "barrier_standard_error_eV": 0.14, "barrier_standard_error_is": "from the 0.14 eV by which such a contact's cells usually scatter", "chemical_potentials_against_the_elements_eV": {"Si": 0.0, "La": -1.1, "Rh": -0.55}, "cells": [{"contact_face": "(100)", "contact_strains_percent": [0.5, 0.5], "area_angstrom2": 59.2, "formula": "La15Rh32Si72", "electron_barrier_eV": 0.52, "hole_barrier_eV": 0.6, "interface_energy_J_per_m2": -0.96, "rough_electron_barriers_at_the_semiconductors_upper_and_lower_faces_from_the_field_in_its_middle_eV": [0.4, 0.65], "k_mesh": [4, 4, 1], "largest_force_eV_per_angstrom": 0.083, "relaxation_settled": true, "thickest_mixed_layer_angstrom": 2.8, "contact_atoms": 47, "contact_atoms_over_3.6_angstrom_from_the_semiconductors": 22, "structure_from_the_learned_potential": {"lattice_angstrom": [[7.693, 0.0, 0.0], [0.0, 7.693, 0.0], [-0.767, -2.007, 38.19]], "species": ["La", "La", "Rh", "Rh", "Rh", "Rh", "La", "La", "Si", "Si", "Rh", "Si", "Si", "Rh", "Si", "Rh", "Rh", "Si", "Si", "Si", "Rh", "Si", "Si", "Si", "Si", "Si", "Si", "Si", "Si", "Si", "Si", "Si", "Si", "Si", "Si", "Si", "Si", "Si", "Si", "Si", "Si", "Si", "Si", "Si", "Si", "Si", "Si", "Si", "Si", "Si", "Si", "Si", "Si", "Si", "Si", "Si", "Si", "Si", "Si", "Si", "Si", "Si", "Si", "Si", "Si", "Si", "Si", "Si", "Si", "Si", "Si", "Si", "Si", "Si", "Si", "Si", "Si", "Si", "Si", "Si", "Si", "La", "Rh", "Rh", "Si", "Rh", "Si", "Si", "Si", "La", "La", "Rh", "Rh", "Rh", "Rh", "La", "La", "Rh", "Rh", "Rh", "Rh", "La", "La", "Rh", "Rh", "Rh", "Rh", "La", "La", "Rh", "Rh", "Rh", "Rh", "La", "La", "Rh", "Rh", "Rh", "Rh"], "cartesian_positions_angstrom": [[7.673, 0.436, -15.332], [3.99, 4.225, -15.218], [6.826, 3.28, -14.39], [4.887, 1.53, -14.343], [3.014, 7.338, -13.943], [0.944, 5.223, -13.934], [1.779, 2.423, -13.116], [5.816, 6.112, -12.966], [2.854, 5.42, -12.574], [1.035, 7.166, -12.537], [6.918, 1.049, -12.385], [4.487, 1.034, -12.153], [6.346, 3.29, -12.128], [4.087, 3.565, -11.763], [0.441, 4.754, -11.295], [2.941, 7.34, -11.005], [0.109, 6.888, -10.331], [7.501, 1.934, -10.26], [3.929, 5.31, -10.196], [3.811, 1.956, -10.032], [1.89, 3.416, -9.838], [1.752, 0.96, -9.35], [1.803, 5.822, -9.133], [5.959, 5.894, -9.045], [5.744, 1.984, -8.714], [5.828, 3.997, -7.543], [5.754, 7.68, -7.498], [1.916, 3.856, -7.549], [1.915, 7.484, -7.364], [3.865, 3.885, -6.185], [3.869, -0.016, -6.101], [0.023, 3.857, -6.145], [-0.041, -0.021, -6.104], [3.846, 5.77, -4.76], [3.846, 1.923, -4.76], [0.0, 5.77, -4.76], [0.0, 1.923, -4.76], [5.77, 1.923, -3.4], [5.77, 5.77, -3.4], [1.923, 1.923, -3.4], [1.923, 5.77, -3.4], [5.77, 3.846, -2.04], [5.77, 7.693, -2.04], [1.923, 3.846, -2.04], [1.923, 7.693, -2.04], [0.0, 0.0, -0.68], [0.0, 3.846, -0.68], [3.846, 0.0, -0.68], [3.846, 3.846, -0.68], [0.0, 1.923, 0.68], [0.0, 5.77, 0.68], [3.846, 1.923, 0.68], [3.846, 5.77, 0.68], [1.923, 5.77, 2.04], [1.923, 1.923, 2.04], [5.77, 5.77, 2.04], [5.77, 1.923, 2.04], [1.923, 7.693, 3.4], [1.923, 3.846, 3.4], [5.77, 7.693, 3.4], [5.77, 3.846, 3.4], [3.846, 3.846, 4.76], [3.846, 0.0, 4.76], [0.0, 3.846, 4.76], [0.0, 0.0, 4.76], [3.868, 5.77, 6.124], [3.877, 1.923, 6.107], [7.67, 5.761, 6.184], [7.648, 1.928, 6.083], [1.901, 1.893, 7.357], [1.968, 5.726, 7.507], [5.775, 1.917, 7.506], [5.721, 5.778, 7.587], [1.788, 0.032, 8.75], [2.076, 3.714, 8.803], [5.906, 3.82, 8.894], [5.635, 0.034, 8.943], [3.61, 0.639, 10.113], [0.249, 4.058, 10.179], [7.617, 0.081, 10.203], [3.78, 2.869, 10.366], [2.978, 5.715, 10.983], [5.85, 3.505, 11.269], [7.42, 5.882, 11.56], [0.121, 1.998, 11.611], [2.506, 1.573, 12.193], [0.913, 7.483, 12.671], [3.988, 3.35, 12.845], [5.677, 5.174, 12.885], [5.288, 0.558, 12.92], [1.054, 4.218, 13.63], [0.217, 1.488, 14.108], [3.898, 5.281, 14.29], [5.918, 3.233, 14.287], [2.23, 7.224, 14.489], [3.127, 2.112, 15.455], [6.944, 6.413, 15.419], [4.143, 7.067, 16.359], [0.214, 3.293, 16.298], [2.131, 5.257, 16.348], [6.09, 1.324, 16.243], [5.058, 4.238, 17.132], [1.189, 0.415, 17.4], [6.046, 7.138, 18.239], [2.182, 3.286, 18.218], [0.238, 5.192, 18.242], [4.151, 1.382, 18.21], [7.014, 2.458, 19.197], [3.125, 6.081, 19.165], [0.282, 7.126, 20.134], [4.103, 3.301, 20.137], [6.014, 5.198, 20.134], [2.207, 1.351, 20.124], [1.298, 4.237, 21.237], [5.074, 0.405, 20.906], [2.178, 7.121, 22.049], [6.039, 3.279, 22.086], [4.071, 5.196, 22.094], [0.311, 1.416, 22.025]]}, "structure_relaxed_in_r2scan": {"lattice_angstrom": [[7.693, 0.0, 0.0], [0.0, 7.693, 0.0], [-0.875, -2.026, 38.232]], "species": ["La", "La", "Rh", "Rh", "Rh", "Rh", "La", "La", "Si", "Si", "Rh", "Si", "Si", "Rh", "Si", "Rh", "Rh", "Si", "Si", "Si", "Rh", "Si", "Si", "Si", "Si", "Si", "Si", "Si", "Si", "Si", "Si", "Si", "Si", "Si", "Si", "Si", "Si", "Si", "Si", "Si", "Si", "Si", "Si", "Si", "Si", "Si", "Si", "Si", "Si", "Si", "Si", "Si", "Si", "Si", "Si", "Si", "Si", "Si", "Si", "Si", "Si", "Si", "Si", "Si", "Si", "Si", "Si", "Si", "Si", "Si", "Si", "Si", "Si", "Si", "Si", "Si", "Si", "Si", "Si", "Si", "Si", "La", "Rh", "Rh", "Si", "Rh", "Si", "Si", "Si", "La", "La", "Rh", "Rh", "Rh", "Rh", "La", "La", "Rh", "Rh", "Rh", "Rh", "La", "La", "Rh", "Rh", "Rh", "Rh", "La", "La", "Rh", "Rh", "Rh", "Rh", "La", "La", "Rh", "Rh", "Rh", "Rh"], "cartesian_positions_angstrom": [[7.746, 0.42, -15.388], [4.11, 4.253, -15.246], [6.917, 3.276, -14.488], [4.932, 1.503, -14.309], [3.09, 7.315, -14.012], [0.987, 5.209, -13.978], [1.857, 2.425, -13.165], [5.845, 6.12, -12.936], [2.869, 5.436, -12.576], [1.094, 7.14, -12.578], [7.01, 1.045, -12.397], [4.57, 1.089, -12.104], [6.272, 3.242, -12.268], [4.059, 3.602, -11.692], [0.43, 4.737, -11.306], [2.958, 7.404, -11.05], [0.163, 6.889, -10.352], [7.509, 1.946, -10.264], [3.9, 5.376, -10.158], [3.758, 1.962, -9.992], [1.855, 3.414, -9.827], [1.72, 0.948, -9.318], [1.789, 5.808, -9.073], [5.992, 5.934, -9.08], [5.734, 1.993, -8.73], [5.812, 4.017, -7.569], [5.754, 7.694, -7.506], [1.886, 3.876, -7.532], [1.924, 7.486, -7.339], [3.86, 3.887, -6.194], [3.882, -0.013, -6.089], [-0.008, 3.847, -6.14], [-0.044, -0.021, -6.105], [3.846, 5.77, -4.76], [3.846, 1.923, -4.76], [0.0, 5.77, -4.76], [0.0, 1.923, -4.76], [5.77, 1.923, -3.4], [5.77, 5.77, -3.4], [1.923, 1.923, -3.4], [1.923, 5.77, -3.4], [5.77, 3.846, -2.04], [5.77, 7.693, -2.04], [1.923, 3.846, -2.04], [1.923, 7.693, -2.04], [0.0, 0.0, -0.68], [0.0, 3.846, -0.68], [3.846, 0.0, -0.68], [3.846, 3.846, -0.68], [0.0, 1.923, 0.68], [0.0, 5.77, 0.68], [3.846, 1.923, 0.68], [3.846, 5.77, 0.68], [1.923, 5.77, 2.04], [1.923, 1.923, 2.04], [5.77, 5.77, 2.04], [5.77, 1.923, 2.04], [1.923, 7.693, 3.4], [1.923, 3.846, 3.4], [5.77, 7.693, 3.4], [5.77, 3.846, 3.4], [3.846, 3.846, 4.76], [3.846, 0.0, 4.76], [0.0, 3.846, 4.76], [0.0, 0.0, 4.76], [3.858, 5.766, 6.128], [3.88, 1.923, 6.112], [7.658, 5.76, 6.176], [7.666, 1.929, 6.087], [1.913, 1.9, 7.386], [1.951, 5.72, 7.501], [5.791, 1.919, 7.496], [5.716, 5.765, 7.585], [1.804, 0.027, 8.76], [2.062, 3.723, 8.842], [5.905, 3.806, 8.901], [5.676, 0.032, 8.908], [3.653, 0.612, 10.118], [0.208, 4.118, 10.174], [7.641, 0.059, 10.215], [3.815, 2.846, 10.391], [2.962, 5.672, 11.051], [5.879, 3.482, 11.298], [7.42, 5.894, 11.622], [0.108, 1.983, 11.605], [2.451, 1.684, 12.204], [0.914, 7.52, 12.709], [4.012, 3.356, 12.904], [5.698, 5.147, 12.947], [5.259, 0.534, 12.932], [1.075, 4.219, 13.691], [0.166, 1.504, 14.13], [3.893, 5.316, 14.31], [5.904, 3.22, 14.355], [2.242, 7.263, 14.532], [3.132, 2.136, 15.529], [6.974, 6.419, 15.468], [4.17, 7.062, 16.375], [0.224, 3.302, 16.302], [2.15, 5.262, 16.359], [6.079, 1.318, 16.272], [5.072, 4.252, 17.178], [1.195, 0.437, 17.427], [6.044, 7.155, 18.271], [2.177, 3.312, 18.239], [0.236, 5.216, 18.232], [4.162, 1.392, 18.232], [7.004, 2.45, 19.216], [3.126, 6.093, 19.185], [0.285, 7.127, 20.165], [4.084, 3.32, 20.158], [6.007, 5.217, 20.15], [2.2, 1.346, 20.138], [1.278, 4.235, 21.217], [5.049, 0.427, 20.923], [2.158, 7.119, 22.084], [6.041, 3.303, 22.091], [4.045, 5.172, 22.141], [0.335, 1.443, 22.019]]}}], "notes_on_the_results": {"notes": ["in its cell the two crystals have mixed, so the interface isn't abrupt: the barrier there is that of the mixed layer found, and not of the contact's own crystal and face, and the interface energy includes the heat of that reaction, as far as this thin cell and short search let it go", "the search could add or remove atoms at the chemical potentials given, as if from a reservoir, and the interface energy includes what that gained; had the two crystals been their only source, with pure elements left over, the same cells would give −0.81 J/m², or less if those elements reacted in turn"]}, "run_times": ["structure search with the learned potential PET-MAD, 2 runs (119 to 158 atoms): 696 to 721 s each on 16 vCPUs (AMD EPYC).", "r²SCAN relaxation in our DFT code (119 atoms): 91 s on 16 vCPUs (AMD EPYC).", "r²SCAN single point in our DFT code (119 atoms): 630 s on 16 vCPUs (AMD EPYC)."]}